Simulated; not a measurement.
{"formula": "Tl4CePm3S8", "space_group": "R-3m", "property": "refractive index and optical absorption", "method": {"name": "r²SCAN+rVV10 by independent particles, moved to HSE06's gap, without excitons, local fields, phonons or spin–orbit coupling", "program": "our DFT code", "known_error": "We have no test on magnets or with 4f electrons held in the core, and in our tests on 54 other crystals with direct gaps over 1.2 eV, it missed the refractive index measured below the gap by 3% on average."}, "notes": ["Spin–orbit coupling, which is left out, splits a partly filled f shell, and may change the gap and this spectrum markedly.", "The onsets share the error of HSE06's gap. We have no test on such magnets, and in our tests on 44 magnetic insulators of 3d metals HSE06 missed the measured gap by 0.7 eV on average.", "Coordinates of k are in the reciprocal axes of the conventional cell.", "The remaining notes are on the crystal's structure and ground state.", "Pm is calculated as trivalent, with its 4f electrons held in the core, so their moment and levels are left out. Its PAW file is pslibrary's, regenerated with an added f projector that was set by agreement with VASP.", "r²SCAN leaves the 4f electron of trivalent Ce at the Fermi level, which can make an insulator a metal. A partly filled 4f shell has several states in r²SCAN, and a calculation can end in one that is up to 0.1 eV per atom above the lowest.", "r²SCAN+rVV10 can choose the wrong magnetic order, or give one to a crystal that really has none."], "caution": "Some of these results are doubtful; see the notes after them.", "values": {"refractive_index_at_long_wavelengths": 2.41, "electronic_permittivity": 5.83, "refractive_index_at_589_nm": 2.53, "refractive_index_at_589_nm_by_polarisation": {"across c": 2.52, "along c": 2.54}, "birefringence_at_long_wavelengths": 0.023, "birefringence_at_589_nm": 0.022, "abbe_number": null, "onset_of_direct_absorption_at_1_per_μm_eV": 4.07, "onset_above_band_gap_eV": 1.83, "onset_of_direct_absorption_at_10_per_μm_eV": 4.7, "direct_absorption_at_589_nm_per_μm": 0, "efficiency_of_an_ideal_solar_cell_0.5_μm_thick_by_direct_absorption_percent": 5.5}, "structure": {"cell": {"a": 8.265, "c": 22.268}, "sites": [["Tl", "3a", 0, 0, 0], ["Tl", "9e", 0.5, 0, 0], ["Ce", "3b", 0, 0, 0.5], ["Pm", "9d", 0.5, 0, 0.5], ["S", "6c", 0, 0, 0.2352], ["S", "18h", 0.1653, 0.8347, 0.0979]], "relaxed_in": "r²SCAN+rVV10", "starting_structure": "a calculated one from the Alexandria database"}, "ground_state": {"method": "r²SCAN+rVV10", "program": "our DFT code", "energy_above_hull_meV_per_atom": 0, "magnetic_order_without_the_4f_moments_of_Pm": "ferromagnetic", "kind_of_order_is_decided_in_this_method": false}, "notes_on_the_results": {"notes": ["Every transition is moved up by 1.45 eV, which makes the least direct gap 2.34 eV, as in HSE06. The band gap in HSE06 is 2.24 eV, and without phonons nothing is absorbed between the two. The calculated cell is nearly 4 copies of a smaller one, whose bands it folds together, so the least direct gap here may be an indirect gap of that smaller cell.", "The transition across r²SCAN+rVV10's least direct gap, at the zone-boundary point k = (0.5, 0, 0.5) in this cell's folded zone, is forbidden or nearly so: its Kane energy 2|p|²/m is under 0.01 eV. The first transition at that point whose mean Kane energy is 1 eV or more lies 2.68 eV higher.", "Direct absorption that is under 1 per μm, but can still matter in a thick piece, begins at the least direct gap of 2.34 eV.", "Some polarisation reaches 1 per μm at 2.47 eV, but from 2.52 to 4.06 eV none does, and only at 4.07 eV do they all. By axis, it is first reached at 2.47 eV across c and 4.06 eV along c. In between, the strongest absorption falls back to 0.18 per μm, at 3.74 eV.", "Up to 9 eV, the mean ε₂, smoothed by 0.1 eV, has a peak of 13 at 6.0 eV.", "The mean index rises by 0.0790 from 656 to 486 nm, for an Abbe number of 19.3, which doesn't count, since the crystal absorbs at or near those wavelengths.", "Sunlight (AM1.5G) offers 9.9 mA/cm² above the band gap of 2.24 eV, of which a film 500 nm thick on a mirror, with no reflection at its front, absorbs 3.1 by direct transitions. With only the radiative loss of a perfect absorber with that gap, a film's efficiency would be 5.5%. That is as uncertain as the absorption near the edge.", "The shift exceeds the gap that it corrects, so the strength of the absorption near the edge is uncertain. Where that absorption is strong, the index is uncertain too, even at long wavelengths. In a magnet one shift for all transitions is crude, and those within an ion's own shell, which colour many such crystals, are missing. With Tl, spin–orbit coupling could lower the edge by anything from almost nothing to about 1.2 eV, and no value from this spectrum is corrected for that. If p, d or f levels of Tl form a band edge, spin–orbit coupling mixes them, which can brighten a weak or forbidden transition, though not one that parity forbids, and can shrink the spread between polarisations. The 4f electrons of Pm are held in the core, so every transition from or to them is missing, and the real crystal can absorb light below these onsets. r²SCAN+rVV10 misplaces the f levels of Ce, so the transitions from or to them are unreliable.", "A weaker band lies below the main absorption, and the onset at 1 per μm may be either's.", "The remaining notes are on the crystal's structure and ground state.", "The magnetic order is undecided, since the lowest states are too close to rank with confidence.", "The magnetic order is in doubt, since the runs that ranked the orders may have filled the orbitals differently.", "Beside the open 4f shell of trivalent Ce, the gap in r²SCAN+rVV10 usually opens at the 4f levels, and one of this size was typically a third of HSE06's in our tests."]}, "run_times": {"this_property": ["Our DFT code, HSE06 single point with band energies (16 atoms, 16 k-points, bands at 3 k-points, spin-polarised): 3.7 min on 16 vCPUs (Intel Xeon).", "Our DFT code, r²SCAN+rVV10 single point with independent-particle optics, 2 runs (16 atoms, 108 k-points, spin-polarised): 73 s (1 k-point for the optics, 52 empty bands) and 29 min (106 empty bands, k·p interpolation between the k-points) on 16 vCPUs (Intel Xeon).", "Together these used 9.1 vCPU-hours."]}}